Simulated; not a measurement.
{"material": "amorphous SiO₂/largely crystalline HfO₂ with an oxide layer of 50% Bi and 50% Ca", "family": "dipole layers between amorphous silica and largely crystalline hafnia", "design": {"dopant": "Ca", "codopant": "Bi", "share": 50}, "added_cations_1e14_per_cm2": {"Bi": 3.63, "Ca": 3.63}, "method": "Learned potentials made this structure. NEP89 quenched the two films, and PET-MAD relaxed them, and then, with every mass set to 25 u, melted the middle of the stack at 5000 K, held it at 3200 K for 4.5 ps, cooled it to 1400 K in 9 ps and then to 100 K, and relaxed it. r²SCAN at 500 eV (PAW, Γ point, dipole correction) then relaxed it for up to 12 steps, towards 0.12 eV/Å. Atoms tagged 0 stayed where the potentials put them, and those tagged 2 moved as one body. The undoped stacks' and crystalline oxides' values were calculated beforehand in the DFT code, with the same PAW files. A threshold shift is the vacuum step of a blank, which is the same stack with a layer of HfO₂, less this stack's.", "check_against_measurements": "This method missed its check: for six elements, differences between mean shifts were 0.32 V off, where 0.25 was allowed and predicting no change gives 0.44. That supports a large change's direction, and not its size. The other quantities are unchecked. No measured shift was compared for Bi. No measured shift was compared for Ca.", "limits": "There is no silicon channel, gate metal or fixed charge, and the layer was put at the interface by hand. The potentials have no explicit long-range electrostatics. PET-MAD's energies favour large dipoles more than r²SCAN's do, so it probably exaggerates differences between layers. The slab's free faces can set its gap. The melt's height is fixed by an assumed volume for each oxide, which the added thickness mostly repeats.", "note": "This is one small glass. Its step scatters from glass to glass by 0.6 to 1.2 V, depending on the layer, so only the mean of many is a prediction. A state's shares are as the DFT code divides it among the atoms, and another division would give other shares.", "zero_of_the_shifts": "The blank only adds HfO₂ to HfO₂, which should shift nothing, yet its vacuum step lies 0.26 ± 0.05 V from that of the stack with no layer, for an unknown cause. So the zero of these shifts is unsure by about that much, and those from the blank were mostly more negative than the measured ones.", "threshold_shift_of_all_cells_V": {"mean": -0.897, "standard_error": 0.081, "cells": 127, "mean_from_the_stack_with_no_layer": -0.626}, "r2SCAN": {"vacuum_step_hafnia_less_silica_eV": 0.118, "slab_gap_eV": 3.689, "highest_filled_state_shares": {"Si": 0.0, "O": 0.95, "Hf": 0.05, "Ca": 0.0, "Bi": 0.0}, "lowest_empty_state_shares": {"Si": 0.03, "O": 0.47, "Hf": 0.01, "Ca": 0.01, "Bi": 0.48}, "threshold_shift_V": -1.744, "largest_force_left_eV_per_angstrom": 0.648, "dopants": {"Bi": {"effective_coordination_number": 3.53, "oxygen_bond_angstrom": 2.19, "share_of_its_oxygens_on_Si": 0.75, "share_of_its_oxygens_on_Hf": 0.25}, "Ca": {"effective_coordination_number": 4.5, "oxygen_bond_angstrom": 2.337, "share_of_its_oxygens_on_Si": 0.82, "share_of_its_oxygens_on_Hf": 0.29}}, "Si_O_Si_bridges": 39, "oxygens_on_one_Si": 18, "O_O_bonds": 0}, "structure_from_the_learned_potentials": {"cell_angstrom": [10.5, 10.5, 29.0], "elements": "Si Si O O Si O O Si O Si Si Si O O O O Si Si O O O O Si O O O O O Si O Si O O O O O Si O Si O Si O O O O O O O O O Si O Si Si Si Si O Si O O O O O Si Si O O O O O O Si O O O O O O Hf O O O O O Hf O O Hf O Hf O O Hf O O O Hf Hf O Hf Hf O O Hf O O O O Hf Hf O Hf Hf Hf O O O O Hf O O O O O O O Hf O Hf Hf O O Hf O O O O Hf Hf Hf O Hf O O O O Ca O O Ca Ca O Bi Bi Bi O O Ca O O Bi O", "tags": "100111101110010111010010101001011010100111000111111010001110000100111010112212212112222221111121121222211212222121211112221111112122212121211122111111111111111111", "positions_angstrom": [[8.412, 5.159, 13.969], [10.06, 7.42, 6.22], [2.42, 7.739, 7.358], [3.368, 8.096, 9.746], [8.93, 0.704, 11.79], [0.602, 3.454, 9.354], [8.571, 5.884, 9.743], [6.4, 3.985, 6.766], [7.564, 0.784, 10.873], [4.191, 0.949, 10.93], [5.35, 10.01, 16.384], [7.18, 6.887, 5.914], [9.618, 8.591, 7.272], [1.354, 0.634, 16.452], [2.889, 2.609, 8.282], [0.617, 9.586, 9.727], [10.156, 3.161, 10.713], [7.732, 4.51, 9.53], [6.654, 5.325, 5.824], [7.436, 7.73, 11.324], [2.307, 5.9, 5.562], [6.117, 7.909, 5.183], [5.023, 3.864, 10.951], [0.992, 3.598, 6.756], [3.849, 4.479, 9.954], [8.722, 7.001, 5.354], [10.173, 7.382, 11.002], [6.251, 1.048, 8.33], [8.091, 9.01, 7.636], [5.008, 3.934, 12.518], [3.432, 8.661, 8.208], [2.608, 0.811, 10.412], [4.232, 0.973, 12.529], [0.709, 1.144, 8.204], [6.347, 4.591, 10.335], [4.889, 4.062, 7.336], [8.649, 6.698, 11.155], [2.571, 5.163, 8.037], [4.986, 8.916, 5.808], [1.727, 8.824, 11.887], [1.663, 0.205, 9.196], [9.642, 9.744, 11.937], [0.806, 8.001, 5.316], [0.138, 6.085, 6.981], [6.625, 2.439, 6.185], [8.418, 1.228, 13.22], [7.665, 9.478, 9.118], [7.824, 3.667, 14.095], [10.142, 1.599, 11.152], [8.632, 3.343, 10.172], [3.08, 7.901, 11.372], [2.778, 10.134, 8.201], [0.262, 8.904, 11.151], [1.266, 2.675, 8.091], [3.678, 4.028, 8.402], [6.469, 0.862, 6.705], [2.746, 6.408, 11.709], [0.31, 9.878, 16.408], [7.432, 6.328, 14.602], [7.447, 4.266, 7.965], [7.717, 10.283, 6.649], [4.834, 8.659, 7.414], [3.55, 8.438, 5.121], [6.663, 0.158, 9.654], [1.484, 5.181, 6.811], [7.299, 7.582, 7.399], [0.296, 4.198, 11.718], [5.196, 10.297, 10.275], [6.536, 0.631, 16.358], [5.354, 0.035, 5.78], [4.966, 2.305, 10.429], [2.321, 7.546, 5.743], [2.601, 6.156, 18.179], [7.791, 2.719, 18.255], [3.645, 4.399, 23.828], [6.091, 7.893, 23.875], [0.069, 2.639, 18.174], [6.41, 6.142, 22.063], [7.527, 0.894, 22.343], [5.284, 2.766, 18.123], [3.69, 6.138, 21.867], [2.552, 0.935, 20.251], [2.55, 7.803, 20.205], [8.944, 9.641, 21.866], [7.528, 4.393, 22.349], [8.898, 7.894, 23.824], [3.644, 0.894, 23.818], [2.279, 7.891, 22.345], [6.086, 0.889, 23.868], [1.283, 4.378, 18.309], [4.882, 10.082, 17.961], [10.321, 4.4, 19.94], [9.054, 9.68, 19.722], [7.517, 9.601, 18.395], [8.892, 0.896, 23.82], [6.757, 8.952, 13.809], [1.328, 7.718, 18.35], [10.192, 6.141, 23.452], [10.285, 7.991, 19.686], [2.279, 4.393, 22.349], [4.944, 9.639, 23.447], [6.409, 2.644, 22.061], [1.164, 9.642, 22.065], [6.495, 4.401, 18.657], [9.843, 5.255, 14.726], [6.089, 4.388, 23.879], [0.082, 6.045, 18.09], [8.938, 2.647, 21.867], [4.941, 6.14, 23.455], [2.276, 0.893, 22.348], [3.689, 2.649, 21.868], [9.239, 6.137, 19.691], [7.53, 7.891, 22.349], [3.952, 2.653, 19.763], [1.16, 6.141, 22.058], [10.293, 0.874, 20.068], [4.152, 10.434, 15.415], [5.03, 8.003, 19.792], [9.21, 2.676, 19.737], [8.896, 4.399, 23.825], [3.692, 9.639, 21.862], [1.159, 2.642, 22.058], [5.083, 0.929, 19.984], [5.327, 6.041, 18.204], [2.546, 4.384, 20.081], [7.806, 6.134, 18.224], [1.212, 0.946, 18.628], [7.793, 7.836, 20.204], [10.191, 9.641, 23.454], [3.897, 6.135, 19.728], [0.841, 7.889, 23.875], [0.835, 0.893, 23.876], [4.941, 2.642, 23.454], [5.094, 4.383, 20.105], [0.839, 4.389, 23.875], [7.8, 4.422, 20.217], [3.648, 7.892, 23.817], [3.813, 9.702, 19.747], [10.19, 2.642, 23.452], [6.532, 7.756, 18.508], [7.788, 0.938, 20.17], [6.518, 1.039, 18.479], [6.415, 9.64, 22.055], [8.938, 6.144, 21.866], [2.25, 9.616, 18.485], [8.565, 5.657, 12.393], [6.235, 2.168, 13.25], [1.753, 4.131, 16.278], [0.923, 8.388, 16.422], [1.438, 5.509, 10.306], [3.053, 9.985, 13.618], [6.018, 8.45, 16.434], [9.363, 1.943, 15.042], [7.948, 8.338, 15.365], [1.232, 4.545, 14.246], [4.228, 8.556, 12.296], [10.127, 10.082, 17.908], [2.908, 2.125, 16.084], [9.775, 10.182, 15.191], [2.608, 2.488, 18.239], [5.996, 7.273, 12.815], [0.723, 2.484, 14.219]]}, "structure_after_r2SCAN": {"cell_angstrom": [10.5, 10.5, 29.0], "elements": "Si Si O O Si O O Si O Si Si Si O O O O Si Si O O O O Si O O O O O Si O Si O O O O O Si O Si O Si O O O O O O O O O Si O Si Si Si Si O Si O O O O O Si Si O O O O O O Si O O O O O O Hf O O O O O Hf O O Hf O Hf O O Hf O O O Hf Hf O Hf Hf O O Hf O O O O Hf Hf O Hf Hf Hf O O O O Hf O O O O O O O Hf O Hf Hf O O Hf O O O O Hf Hf Hf O Hf O O O O Ca O O Ca Ca O Bi Bi Bi O O Ca O O Bi O", "tags": "100111101110010111010010101001011010100111000111111010001110000100111010112212212112222221111121121222211212222121211112221111112122212121211122111111111111111111", "positions_angstrom": [[8.293, 5.447, 13.941], [10.06, 7.42, 6.22], [2.42, 7.739, 7.358], [3.325, 8.133, 9.763], [8.925, 0.861, 11.796], [0.633, 3.489, 9.335], [8.601, 5.878, 9.677], [6.4, 3.985, 6.766], [7.608, 0.856, 10.818], [4.166, 0.963, 10.94], [6.072, 10.7, 16.027], [7.18, 6.887, 5.914], [9.618, 8.591, 7.272], [1.806, 1.27, 15.875], [2.889, 2.609, 8.282], [0.584, 9.627, 9.725], [10.174, 3.263, 10.686], [7.729, 4.517, 9.529], [6.654, 5.325, 5.824], [7.371, 7.754, 11.066], [2.307, 5.9, 5.562], [6.117, 7.909, 5.183], [5.034, 3.842, 10.981], [0.992, 3.598, 6.756], [3.869, 4.492, 9.953], [8.722, 7.001, 5.354], [10.113, 7.49, 10.99], [6.251, 1.048, 8.33], [8.091, 9.01, 7.636], [4.968, 3.899, 12.549], [3.432, 8.661, 8.208], [2.598, 0.828, 10.381], [4.1, 1.04, 12.52], [0.709, 1.144, 8.204], [6.359, 4.582, 10.361], [4.889, 4.062, 7.336], [8.614, 6.764, 11.043], [2.571, 5.163, 8.037], [4.986, 8.916, 5.808], [1.656, 8.899, 11.918], [1.66, 0.21, 9.193], [9.61, 9.872, 11.961], [0.806, 8.001, 5.316], [0.138, 6.085, 6.981], [6.625, 2.439, 6.185], [8.416, 1.502, 13.173], [7.671, 9.505, 9.102], [7.816, 3.936, 14.166], [10.191, 1.72, 11.193], [8.651, 3.359, 10.138], [3.017, 8.025, 11.419], [2.778, 10.134, 8.201], [0.211, 9.003, 11.169], [1.266, 2.675, 8.091], [3.678, 4.028, 8.402], [6.469, 0.862, 6.705], [2.736, 6.508, 11.735], [0.85, 10.44, 15.936], [7.319, 6.641, 14.481], [7.447, 4.266, 7.965], [7.717, 10.283, 6.649], [4.834, 8.659, 7.414], [3.55, 8.438, 5.121], [6.675, 0.178, 9.668], [1.484, 5.181, 6.811], [7.299, 7.582, 7.399], [0.264, 4.409, 11.595], [5.217, 10.322, 10.311], [7.124, 1.44, 15.926], [5.354, 0.035, 5.78], [4.944, 2.31, 10.407], [2.321, 7.546, 5.743], [3.173, 7.007, 17.76], [8.44, 3.502, 17.771], [4.23, 5.218, 23.373], [6.675, 8.712, 23.421], [0.702, 3.42, 17.699], [6.995, 6.961, 21.609], [8.112, 1.713, 21.889], [5.947, 3.566, 17.745], [4.274, 6.957, 21.413], [3.126, 1.768, 19.753], [3.132, 8.654, 19.746], [9.529, 10.46, 21.412], [8.113, 5.212, 21.895], [9.483, 8.713, 23.37], [4.229, 1.713, 23.364], [2.864, 8.71, 21.891], [6.67, 1.708, 23.414], [1.837, 5.245, 17.862], [5.674, 10.661, 17.606], [10.899, 5.216, 19.442], [9.701, 10.445, 19.312], [8.227, 10.449, 17.962], [9.477, 1.715, 23.365], [6.942, 9.195, 13.351], [1.917, 8.595, 17.97], [10.777, 6.96, 22.998], [10.922, 8.748, 19.408], [2.864, 5.212, 21.895], [5.528, 10.458, 22.992], [6.994, 3.463, 21.607], [1.749, 10.461, 21.611], [7.08, 5.234, 18.203], [9.694, 5.735, 14.68], [6.674, 5.208, 23.424], [0.663, 6.942, 17.654], [9.522, 3.466, 21.413], [5.526, 6.959, 23.0], [2.86, 1.712, 21.893], [4.273, 3.468, 21.414], [9.818, 6.962, 19.248], [8.115, 8.71, 21.894], [4.503, 3.474, 19.246], [1.745, 6.96, 21.604], [10.901, 1.645, 19.501], [4.905, 11.027, 15.01], [5.635, 8.784, 19.462], [9.83, 3.467, 19.267], [9.481, 5.218, 23.37], [4.277, 10.458, 21.408], [1.744, 3.461, 21.603], [5.657, 1.731, 19.521], [5.926, 6.901, 17.783], [3.128, 5.157, 19.594], [8.398, 7.007, 17.768], [1.87, 1.715, 18.094], [8.395, 8.662, 19.769], [10.776, 10.46, 23.0], [4.493, 6.952, 19.278], [1.425, 8.708, 23.42], [1.42, 1.712, 23.422], [5.526, 3.461, 22.999], [5.664, 5.208, 19.634], [1.424, 5.208, 23.421], [8.385, 5.232, 19.744], [4.233, 8.711, 23.363], [4.443, 10.493, 19.327], [10.775, 3.461, 22.997], [7.121, 8.625, 18.132], [8.396, 1.774, 19.746], [7.138, 1.857, 18.11], [7.0, 10.459, 21.601], [9.523, 6.963, 21.412], [3.0, 10.432, 17.952], [8.494, 5.795, 12.336], [6.091, 2.03, 13.524], [2.109, 5.14, 15.816], [1.8, 9.114, 15.788], [1.549, 5.589, 10.233], [3.2, 10.038, 13.968], [6.81, 9.186, 16.029], [9.445, 2.43, 14.936], [8.401, 8.652, 14.722], [1.118, 5.363, 13.945], [4.142, 8.703, 12.341], [10.942, 10.476, 17.539], [2.855, 3.095, 15.271], [10.086, 10.603, 14.952], [3.236, 3.256, 17.607], [5.991, 7.465, 12.653], [0.832, 3.286, 14.189]]}, "run_times": ["melt and quench of 2 cells with the learned potential PET-MAD, 64 runs (162 atoms): 3,067 to 6,773 s each on 4 vCPUs (AMD EPYC, Intel Xeon).", "r²SCAN relaxation, 128 runs (162 atoms): 112 to 903 s each on 16 vCPUs (AMD EPYC, Intel Xeon).", "HSE06 single point, 4 runs (162 atoms): 463 to 796 s each on 16 vCPUs (AMD EPYC)."]}